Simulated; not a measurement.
{"formula": "Cr2Pd9Cu", "space_group": "P4/mmm", "property": "orbital make-up of the electronic states", "method": {"name": "r²SCAN, with Löwdin's projections of the states", "program": "our DFT code", "known_error": "In our tests on 61 crystals, our DFT code and VASP agreed within 0.05 eV on a centre and 1 point on a share nine times in ten, but another choice of orbitals often changes a share by 10 to 60% of itself, and typically moves a centre by 0.1 eV, or by 0.3 for an early metal's d and 0.7 for a metal's p."}, "notes": ["Our DFT code projects the states on free atoms' orbitals, made orthogonal by Löwdin's method, and our own script averages over energy, so counts and shares are approximate.", "A shell's centre is the mean energy of the middle 80% of its filled states, over all its element's atoms, and its marks are the means around their 10% and 90% points. Its count includes its share of the bonds, so a formally empty shell has one too.", "Energies are from the Fermi level, and states are counted down to −12 eV, or −17 for Cr 3d. A shell may have gaps between its marks, so its centre is a mean and needn't be a level. Weight in a distant band can pull a mark far out, and the centre too.", "Densities of states are of both spins, and are converged to about 5%, except beside narrow peaks and in dips. Those at the Fermi level are averaged over about 0.1 eV, so beside a steep edge they take in its tail.", "The rest of the states lies in shells that aren't named, such as most elements' outer s, or in no orbital, as between the atoms. Most metals' empty p shells aren't projected on, so their neighbours' counts and shares take in part of that weight.", "The remaining notes are on the crystal's structure and ground state.", "r²SCAN puts the magnetic metals Cr, Fe and Co too low in energy beside many of their compounds, so one that has been made can seem unstable, most of all where that element is among its competing phases.", "r²SCAN can give a metal moments that are too large, or that the real one lacks, and can choose the wrong order."], "structure": {"cell": {"a": 3.879, "c": 11.602}, "sites": [["Cr", "2g", 0, 0, 0.3308], ["Pd", "1c", 0.5, 0.5, 0], ["Pd", "2e", 0, 0.5, 0.5], ["Pd", "2h", 0.5, 0.5, 0.3321], ["Pd", "4i", 0, 0.5, 0.1643], ["Cu", "1a", 0, 0, 0]], "relaxed_in": "r²SCAN", "starting_structure": "a calculated one from the Alexandria database"}, "values": {"filled_shells": {"Cr 3d": {"electrons_per_atom": 4.8, "centre_eV": -1.82, "lower_mark_eV": -4.4, "upper_mark_eV": -0.3}, "Pd 4d": {"electrons_per_atom": 9.3, "centre_eV": -2.76, "lower_mark_eV": -4.7, "upper_mark_eV": -0.7}, "Cu 3d": {"electrons_per_atom": 9.8, "centre_eV": -2.0, "lower_mark_eV": -3.6, "upper_mark_eV": -0.8}}, "states_at_the_fermi_level_per_eV_per_atom": 1.36, "mean_states_per_eV_per_atom_in_ranges_from_the_fermi_level": {"−1.5 to 0 eV": 1.58, "−0.3 to 0 eV": 1.5, "0 to 0.3 eV": 0.89, "0 to 1.5 eV": 0.44}, "shares_at_the_fermi_level_percent": {"Pd 4d": 70, "Cr 3d": 21, "Cu 3d": 2, "the rest": 7}, "states_at_the_fermi_level_per_eV_per_atom_of_its_element": {"Cr 3d": 1.75, "Pd 4d": 1.28, "Cu 3d": 0.29}}, "ground_state": {"method": "r²SCAN", "program": "our DFT code", "energy_above_hull_meV_per_atom": 6, "magnetic_order": "antiferromagnetic"}, "notes_on_the_results": {"notes": ["Within 1.5 eV of the Fermi level the density of states, per eV and atom and averaged over about 0.1 eV, is highest (2.11) at the lower end of that range. Within 1.5 eV of the Fermi level it is lowest (0.21) at the upper end of that range."]}, "run_times": {"this_property": ["Our DFT code, r²SCAN single point with density of states (24 atoms, 147 k-points, 864-point k-mesh for the density of states, spin-polarised): 2.0 min on 16 vCPUs (AMD EPYC)."]}}